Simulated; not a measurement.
{"formula": "SrCaLa14", "space_group": "P4/mmm", "property": "relaxed structure and formation energy", "method": {"name": "r²SCAN", "program": "dft", "known_error": "On alloys and other crystals with few anions or none in our tests, it missed measured formation enthalpies by 0.05 eV per atom and volumes by 1.5% on average. Its competing phases and elements may have used any of our builds. Put on one zero, their energies agreed within 0.13 meV per atom in nine of ten, but about one magnetic run in fifty ended in another state."}, "notes": ["The hull is built from a list of measured and predicted phases of these elements, in the same method. Most of those were relaxed by a learned potential and then loosely by DFT, which in a few left the potential's cell as it was.", "The states at the Fermi level are averaged over about 0.1 eV.", "A label such as La1 counts that element's sites, in the structure's order.", "Our list of phases has no other structure of this formula, so none was compared.", "r²SCAN can give a metal moments that are too large, or that the real one lacks, and can choose the wrong order."], "structure": {"cell": {"a": 7.629, "c": 10.99}, "sites": [["Sr", "1a", 0, 0, 0], ["Ca", "1c", 0.5, 0.5, 0], ["La", "1b", 0, 0, 0.5], ["La", "1d", 0.5, 0.5, 0.5], ["La", "2e", 0, 0.5, 0.5], ["La", "2f", 0, 0.5, 0], ["La", "8r", 0.2519, 0.2519, 0.2616]], "relaxed_in": "r²SCAN", "before_relaxation": {"source": "a calculated one from the Alexandria database", "space_group": "P4/mmm", "cell": {"a": 7.539, "c": 10.639}, "sites": [["Sr", "1a", 0, 0, 0], ["Ca", "1c", 0.5, 0.5, 0], ["La", "1b", 0, 0, 0.5], ["La", "1d", 0.5, 0.5, 0.5], ["La", "2e", 0, 0.5, 0.5], ["La", "2f", 0, 0.5, 0], ["La", "8r", 0.2528, 0.2528, 0.2604]]}}, "values": {"formation_energy_eV_per_atom": 0.022, "energy_above_hull_meV_per_atom": 22, "cohesive_energy_eV_per_atom": 3.66, "band_gap_eV": 0.0, "states_at_fermi_level_per_eV_per_atom": 0.88, "unenhanced_sommerfeld_coefficient_mJ_per_K2_per_mol_of_atoms": 2.07, "density_g_per_cm3": 5.38, "volume_Å3_per_atom": 39.97, "magnetic_order": "antiferromagnetic", "kind_of_order_is_decided_in_this_method": true, "net_moment_μB_per_formula_unit": 0.0, "dimensions_of_bonding": 3, "is_polar": false, "nearest_neighbours_Å": {"La–La": 3.75, "Ca–La": 3.81, "Sr–La": 3.81}, "neighbours": {"Sr": "12 La (4 at 3.81 and 8 at 3.96 Å) [cuboctahedron]", "Ca": "12 La (4 at 3.81 and 8 at 3.93 Å) [cuboctahedron]", "La1, La2 and La3": "12 La at 3.75 to 3.81 Å [cuboctahedron]", "La4": "2 Sr at 3.81 Å, 2 Ca at 3.81 Å and 8 La at 3.94 Å [cuboctahedron]", "La5": "10 La at 3.75 to 3.94 Å, 1 Ca at 3.93 Å and 1 Sr at 3.96 Å [cuboctahedron]"}, "lowest_mixture_of_other_formulas": [{"formula": "La", "share_of_atoms": 0.875}, {"formula": "Ca", "share_of_atoms": 0.062}, {"formula": "Sr", "share_of_atoms": 0.062}], "energy_above_that_mixture_meV_per_atom": 22}, "notes_on_the_results": {"notes": ["DFT reaches this structure both by itself and after a learned potential has taken the relaxation's first steps. No distortion of lower symmetry was looked for, except any that an order of spins or orbitals brings, so the crystal may be unstable against one.", "The formation energy is relative to fcc Sr (ferromagnetic in r²SCAN, unlike the real metal; the moments lower that metal by about 8 meV per Sr atom), fcc Ca and double hcp La."]}, "run_times": {"relaxation_and_ground_state": ["The learned potential PET-MAD, first guess at the structure, which DFT may not use (16 atoms): 12 s on 4 vCPUs (AMD EPYC).", "r²SCAN single point, 4 runs (16 atoms): from 38 s (64 k-points, light settings) to 3.2 min (64 k-points, spin-polarised, light settings) on 4 vCPUs (Intel Xeon), summing to 6.6 min.", "r²SCAN single point, 5 runs (spin-polarised, light settings): from 38 s to 2.5 min (both of those: 32 atoms, 32 k-points) on 16 vCPUs, summing to 6.0 min.", "r²SCAN relaxation, 7 runs (spin-polarised): from 26 s (16 atoms, 36 k-points, 3 steps) to 3.7 min (16 atoms, 392 k-points, 3 steps) on 16 vCPUs, summing to 12 min.", "r²SCAN single point with band energies (32 atoms, 243 k-points, bands at 64 k-points, spin-polarised): 7.3 min on 16 vCPUs (Intel Xeon).", "Together these used 7.3 vCPU-hours."]}}